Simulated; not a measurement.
{"material": "amorphous Ge₃₆Sb₂₈Se₃₆", "family": "infrared chalcogenide glasses", "design": {"base": "Se", "second": "Ge", "second_percent": 36, "third": "Sb", "third_percent": 28, "fourth": null, "fourth_percent": 0}, "nominal_atomic_percent": {"Ge": 36.0, "Sb": 28.0, "Se": 36.0}, "method": "One cell of this glass, which learned potentials quenched from the melt and DFT then relaxed. One cell's values scatter about the glass's. The melts were cooled under a load, which was chosen to bring six trial glasses near their measured densities. So fast a quench leaves more disorder than a real glass has, and the composition may really crystallise or unmix. VASP then calculated the cells in r²SCAN+rVV10 at one k-point, without spin. A cell counts as relaxed if no force is over 0.15 eV/Å. A learned potential proposes how the ions follow a strain or a field, and directions in which it slides are pinned. That can leave one cell's modulus a fifth too high. The moduli are Voigt's averages, an upper bound. Neighbours are counted within 0.4 Å of the sum of their covalent radii but not across four-membered rings, and their means are over the atoms. The mean bond length averages each kind of bond's median. The formation energy is from the elements' crystals and molecules, whose runs had their own cutoff and k-meshes, with no correction. The electrons' responses are plain r²SCAN's. The spectrum is of independent electrons on a finer mesh, with the empty bands raised by HSE06's shift. Tauc's line is fitted where α is 100,000 to 400,000 per cm. The index is at 1550 nm, from that spectrum alone. The index leaves out the defects' absorption, below the Tauc gap or under 0.25 eV in r²SCAN. A nearly gapless cell's index can be a fifth from the others'.", "check_against_measurements": {"summary": "Against measurements on chalcogenide films and glasses, this method's mean error, and its root-mean-square error in a change, were: density 3% low and 4% (32 cases, and 1 with no value); Young's modulus 14% low and 20% (32 cases); index 7% high and 11% (18 cases); dielectric constant κ 4% high and 24% (8 cases, and 2 with no value); Tauc gap 22% low and 29% (27 cases). Over amorphous materials of all sorts, they were 1% high and 2% for 50 bond lengths, and 1% high and 13% for 53 coordination numbers. Between like materials the Tauc gap did no better than predicting no change. There were too few cases to judge dielectric constant κ. No formation energy or thermal conductivity was compared.", "properties": {"density": {"bar": "met", "least_change_taken_as_resolved": "10%"}, "Young's modulus": {"bar": "missed, with an error in a change of 20%, against a bar of 13% and 44% for predicting no change", "least_change_taken_as_resolved": "22%"}, "refractive index": {"bar": "missed, with an error in a change of 11%, against a bar of 3.5% and 22% for predicting no change", "least_change_taken_as_resolved": "13%"}, "mean bond length": {"bar": "missed, with an error in a change of 2.7% among films, against a bar of 2% and 22% for predicting no change", "least_change_taken_as_resolved": "4%"}, "mean coordination number": {"bar": "missed, with an error in a change of 13% (15% among films), against a bar of 10% and 69% for predicting no change", "least_change_taken_as_resolved": "17%"}}, "failed": {"Tauc gap, between like materials": "an error in a change of 29%, against a bar of 9% and 24% for predicting no change"}}, "atoms_in_the_cell": {"Ge": 36, "Sb": 28, "Se": 36}, "density_g_per_cm3": 5.276, "youngs_modulus_gpa": 33.349, "mean_coordination": 3.12, "mean_bond_length_angstrom": 2.591, "formation_energy_ev_per_atom": -0.064, "bulk_modulus_gpa": 23.032, "shear_modulus_gpa": 13.248, "failures": [], "structure_from_the_learned_potential": {"cubic_cell_side_angstrom": 14.088, "positions_angstrom": {"Ge": [[5.218, 9.05, 6.021], [2.664, 7.441, 3.27], [4.639, 5.626, 0.712], [2.849, 12.646, 13.441], [9.167, 2.301, 5.56], [4.374, 3.992, 5.057], [6.468, 6.614, 13.436], [7.399, 10.581, 12.3], [10.95, 9.955, 5.902], [0.872, 7.831, 10.547], [1.706, 10.976, 11.801], [0.853, 6.122, 4.333], [5.246, 0.072, 10.598], [11.938, 1.686, 11.077], [13.054, 4.431, 12.803], [13.596, 4.944, 8.083], [10.965, 10.616, 2.531], [4.882, 12.568, 7.08], [6.938, 6.373, 7.549], [2.944, 6.738, 7.205], [9.528, 9.3, 1.032], [10.841, 8.62, 11.5], [7.015, 12.569, 13.633], [11.563, 9.848, 9.476], [1.695, 0.939, 5.872], [9.982, 5.038, 9.824], [5.012, 13.785, 12.996], [3.908, 13.298, 3.492], [13.679, 6.962, 6.297], [11.266, 4.315, 3.011], [5.103, 2.194, 13.293], [5.763, 0.64, 6.259], [13.347, 5.61, 2.506], [10.752, 12.533, 13.307], [14.016, 9.551, 9.02], [9.746, 10.293, 12.94]], "Sb": [[4.539, 11.819, 9.607], [8.552, 1.594, 1.776], [5.053, 6.027, 11.254], [5.594, 9.15, 13.652], [12.6, 0.197, 7.768], [7.9, 0.15, 10.199], [13.367, 9.909, 3.613], [3.096, 11.304, 1.724], [8.003, 4.051, 0.313], [12.725, 13.035, 11.571], [6.303, 3.395, 11.157], [11.482, 3.7, 5.631], [0.597, 0.786, 2.073], [2.662, 2.691, 12.522], [8.993, 5.637, 2.597], [0.451, 3.905, 0.918], [13.214, 7.881, 1.121], [12.419, 1.023, 4.996], [11.322, 2.175, 1.35], [8.817, 0.256, 12.985], [7.044, 9.427, 2.02], [3.895, 2.293, 9.936], [6.649, 7.932, 9.695], [7.406, 11.335, 9.754], [10.641, 3.408, 12.852], [0.994, 0.446, 13.334], [13.04, 7.126, 12.318], [2.284, 5.544, 13.542]], "Se": [[9.007, 7.059, 11.081], [10.439, 7.127, 0.717], [6.985, 7.576, 5.477], [9.924, 9.227, 7.861], [1.855, 4.184, 5.269], [12.763, 11.448, 5.797], [0.911, 1.094, 8.211], [8.98, 5.239, 7.482], [9.385, 10.763, 4.36], [7.2, 12.025, 1.862], [11.313, 12.78, 1.564], [6.358, 11.105, 5.942], [1.68, 5.908, 9.3], [13.658, 10.499, 12.728], [3.834, 1.999, 6.647], [13.91, 3.178, 10.954], [7.476, 1.917, 7.291], [11.815, 7.889, 4.863], [0.778, 12.179, 2.516], [3.39, 9.398, 4.473], [1.975, 8.133, 1.083], [2.846, 12.647, 5.708], [10.893, 12.096, 9.881], [3.033, 1.32, 2.765], [7.824, 3.275, 3.846], [0.846, 8.928, 6.907], [9.931, 0.154, 4.9], [6.099, 0.163, 3.98], [4.281, 8.693, 8.197], [4.734, 6.328, 3.005], [1.105, 11.57, 9.474], [4.934, 5.005, 7.459], [5.473, 3.391, 1.306], [12.069, 6.34, 9.408], [2.795, 8.813, 11.559], [11.054, 2.054, 8.848]]}}, "structure_relaxed_by_dft": {"cubic_cell_side_angstrom": 14.079, "positions_angstrom": {"Ge": [[5.251, 9.097, 6.05], [2.636, 7.441, 3.437], [4.714, 5.804, 0.818], [2.996, 12.649, 13.353], [9.046, 2.419, 5.584], [4.13, 3.823, 4.909], [6.613, 6.813, 13.533], [7.374, 10.695, 12.28], [10.98, 10.092, 5.947], [0.979, 7.667, 10.346], [1.762, 10.852, 11.783], [0.729, 6.201, 4.462], [5.392, 0.164, 10.586], [11.862, 1.559, 11.097], [13.314, 4.266, 12.776], [13.142, 3.801, 8.627], [10.896, 10.674, 2.495], [4.808, 12.583, 7.114], [6.929, 6.363, 7.537], [2.965, 6.713, 7.076], [9.453, 9.388, 0.965], [10.882, 8.598, 11.525], [7.076, 12.648, 13.677], [11.626, 9.771, 9.469], [1.483, 0.741, 5.802], [9.686, 4.881, 9.943], [5.106, 13.892, 12.993], [3.959, 13.376, 3.508], [13.386, 6.918, 6.449], [11.282, 4.427, 2.992], [5.23, 2.309, 13.277], [5.591, 0.721, 6.355], [13.387, 5.665, 2.499], [10.802, 12.549, 13.29], [0.002, 9.48, 8.934], [9.731, 10.347, 12.845]], "Sb": [[4.613, 11.861, 9.693], [8.545, 1.742, 1.845], [5.172, 6.082, 11.366], [5.51, 9.289, 13.608], [12.121, 13.904, 7.255], [8.095, 0.258, 10.246], [13.23, 9.675, 3.352], [3.346, 11.419, 1.702], [8.083, 4.233, 0.374], [12.85, 12.874, 11.563], [6.472, 3.494, 11.117], [11.501, 3.581, 5.607], [0.646, 0.628, 1.957], [2.776, 2.845, 12.561], [8.992, 5.776, 2.669], [0.621, 3.893, 1.032], [13.171, 7.877, 1.0], [12.185, 0.963, 4.594], [11.357, 2.246, 1.402], [8.912, 0.324, 13.041], [6.973, 9.477, 1.991], [4.028, 2.438, 9.978], [6.669, 7.956, 9.688], [7.474, 11.469, 9.739], [10.778, 3.436, 12.891], [1.162, 0.484, 13.21], [13.075, 6.831, 11.992], [2.321, 5.77, 13.711]], "Se": [[8.956, 7.126, 11.096], [10.428, 7.216, 0.71], [7.098, 7.695, 5.554], [9.97, 9.165, 7.85], [1.666, 4.17, 5.292], [12.868, 11.523, 6.092], [0.426, 0.51, 8.031], [9.011, 5.274, 7.489], [9.433, 10.945, 4.391], [7.125, 12.089, 1.932], [11.353, 12.829, 1.564], [6.366, 11.183, 5.967], [1.831, 5.812, 9.126], [13.654, 10.466, 12.696], [3.533, 1.959, 6.694], [14.047, 2.825, 10.873], [7.37, 1.985, 7.34], [11.706, 8.05, 4.793], [0.916, 12.083, 2.344], [3.493, 9.467, 4.426], [2.003, 8.139, 1.207], [2.821, 12.579, 5.657], [11.037, 12.075, 9.791], [3.023, 1.354, 2.739], [7.751, 3.492, 3.886], [0.821, 8.825, 6.786], [9.62, 0.266, 4.706], [6.069, 0.312, 4.084], [4.258, 8.683, 8.176], [4.658, 6.214, 3.219], [1.116, 11.517, 9.493], [4.984, 4.954, 7.323], [5.55, 3.523, 1.31], [12.015, 5.889, 9.618], [2.758, 8.651, 11.633], [11.004, 2.367, 8.923]]}}, "run_times": ["melt and quench on a learned NEP in LAMMPS, and an anneal on PET-MAD-S 1.6, 6 runs (100 atoms): 1,211 to 1,257 s each on 4 vCPUs (AMD EPYC).", "r²SCAN+rVV10 relaxation in VASP, 6 runs (100 atoms): 435 to 1,268 s each on 16 vCPUs (AMD EPYC, Intel Xeon).", "r²SCAN response to a field in VASP, 3 runs (100 atoms): 2,623 to 3,209 s each on 16 vCPUs (AMD EPYC, Intel Xeon).", "r²SCAN+rVV10 elastic constants in VASP, 5 runs (100 atoms): 628 to 891 s each on 16 vCPUs (AMD EPYC).", "HSE06 levels in VASP, 4 runs (100 atoms): 99 to 240 s each on 16 vCPUs (AMD EPYC, Intel Xeon).", "r²SCAN optical spectrum in VASP, 4 runs (100 atoms): 423 to 881 s each on 16 vCPUs (AMD EPYC, Intel Xeon).", "r²SCAN response to a field in VASP, with no result: 192 s on 16 vCPUs (AMD EPYC).", "r²SCAN+rVV10 force constants in VASP, 2 runs (100 atoms): 438 to 889 s each on 16 vCPUs (AMD EPYC).", "r²SCAN+rVV10 elastic constants in VASP, with no result: 1,070 s on 16 vCPUs (AMD EPYC)."]}